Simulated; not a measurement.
{"material": "amorphous SiO₂/largely crystalline HfO₂ with an oxide layer of 75% Pm and 25% Ce", "family": "dipole layers between amorphous silica and largely crystalline hafnia", "design": {"dopant": "Ce", "codopant": "Pm", "share": 75}, "added_cations_1e14_per_cm2": {"Ce": 1.81, "Pm": 5.44}, "method": "Learned potentials made this structure. NEP89 quenched the two films, and PET-MAD relaxed them, and then, with every mass set to 25 u, melted the middle of the stack at 5000 K, held it at 3200 K for 4.5 ps, cooled it to 1400 K in 9 ps and then to 100 K, and relaxed it. r²SCAN in our DFT code at 500 eV (PAW, Γ point, dipole correction) then relaxed it for up to 12 steps, towards 0.12 eV/Å. Atoms tagged 0 stayed where the potentials put them, and those tagged 2 moved as one body. The undoped stacks' and crystalline oxides' values were calculated beforehand in our DFT code, with the same PAW files. A threshold shift is the vacuum step of a blank, which is the same stack with a layer of HfO₂, less this stack's. The learned potential is poor for open 4f shells, so it melted La in place of Pm, and only the DFT relaxation tells the two apart. There Pm is trivalent, with its 4f electrons held in the core, so their levels are left out of the gap.", "check_against_measurements": "This method missed its check: for six elements, differences between mean shifts were 0.32 V off, where 0.25 was allowed and predicting no change gives 0.44. That supports a large change's direction, and not its size. The other quantities are unchecked. No measured shift was compared for Ce. No measured shift was compared for Pm.", "limits": "There is no silicon channel, gate metal or fixed charge, and the layer was put at the interface by hand. The potentials have no explicit long-range electrostatics. PET-MAD's energies favour large dipoles more than r²SCAN's do, so it probably exaggerates differences between layers. The slab's free faces can set its gap. The melt's height is fixed by an assumed volume for each oxide, which the added thickness mostly repeats.", "note": "This is one small glass. Its step scatters from glass to glass by 0.6 to 1.2 V, depending on the layer, so only the mean of many is a prediction. A state's shares are as our DFT code divides it among the atoms, and another division would give other shares.", "caution": "Some of these results are doubtful; see the notes after them.", "zero_of_the_shifts": "The blank only adds HfO₂ to HfO₂, which should shift nothing, yet its vacuum step lies 0.26 ± 0.05 V from that of the stack with no layer, for an unknown cause. So the zero of these shifts is unsure by about that much, and those from the blank were mostly more negative than the measured ones.", "threshold_shift_of_all_cells_V": {"mean": -0.546, "standard_error": 0.064, "cells": 127, "mean_from_the_stack_with_no_layer": -0.279}, "r2SCAN": {"vacuum_step_hafnia_less_silica_eV": -0.265, "slab_gap_eV": 1.232, "highest_filled_state_shares": {"O": 0.95, "Si": 0.0, "Hf": 0.05, "Ce": 0.0, "Pm": 0.0}, "lowest_empty_state_shares": {"O": 0.04, "Si": 0.0, "Hf": 0.0, "Ce": 0.96, "Pm": 0.0}, "threshold_shift_V": -1.024, "largest_force_left_eV_per_angstrom": 0.105, "dopants": {"Ce": {"effective_coordination_number": 5.05, "oxygen_bond_angstrom": 2.252, "share_of_its_oxygens_on_Si": 0.36, "share_of_its_oxygens_on_Hf": 0.55}, "Pm": {"effective_coordination_number": 5.0, "oxygen_bond_angstrom": 2.349, "share_of_its_oxygens_on_Si": 0.5, "share_of_its_oxygens_on_Hf": 0.46}}, "Si_O_Si_bridges": 41, "oxygens_on_one_Si": 14, "O_O_bonds": 0}, "structure_from_the_learned_potentials": {"cell_angstrom": [10.5, 10.5, 29.0], "elements": "O O O Si O Si Si Si Si O O O Si O O Si O O Si O Si O O Si O Si O Si O Si O O O O O Si O O Si O Si O O O O O O Si O O O O O O O Si O Si Si Si Si O Si O O O O O Si O O O O Hf O Hf Hf O O O O O O O O O Hf Hf O O O Hf O Hf O O O O Hf O Hf O O O Hf O Hf Hf O O O O Hf Hf Hf O Hf Hf O Hf O O O Hf Hf Hf O O O Hf O Hf O O O O O O O O Hf O O O Ce Pm Pm O O O O O Pm Pm O O O O Ce O O Pm O O Pm", "tags": "101001111001011111000011000010001111110101010010000100011110101101010100221221221222211121211122222122112111212212211112111122121221112121111222111111111111111111111", "positions_angstrom": [[3.038, 5.616, 9.612], [8.64, 5.703, 7.354], [2.648, 10.266, 9.334], [5.654, 4.928, 6.544], [6.681, 10.021, 8.654], [6.194, 1.023, 8.884], [4.471, 1.384, 14.791], [4.679, 8.166, 11.513], [1.708, 4.876, 9.032], [6.353, 4.644, 7.99], [8.553, 8.902, 7.236], [9.019, 6.735, 14.152], [1.719, 0.686, 8.335], [8.992, 8.536, 11.788], [8.297, 6.167, 11.628], [9.24, 10.134, 11.37], [4.946, 1.135, 9.899], [9.429, 2.482, 10.944], [2.967, 1.622, 5.766], [2.766, 3.223, 5.455], [8.082, 9.222, 8.733], [2.188, 3.916, 7.824], [7.763, 7.836, 9.566], [0.521, 2.621, 10.704], [8.873, 7.211, 5.207], [7.969, 4.474, 8.201], [9.904, 9.843, 5.195], [2.728, 4.519, 6.408], [4.988, 2.483, 13.66], [0.227, 0.651, 5.736], [0.451, 7.987, 6.576], [4.494, 1.259, 5.272], [6.804, 3.152, 11.638], [9.122, 10.048, 9.703], [8.254, 4.355, 9.748], [2.995, 7.282, 9.38], [1.023, 1.658, 9.508], [6.293, 7.98, 11.793], [8.563, 2.838, 5.813], [0.939, 2.762, 12.33], [8.208, 5.837, 5.783], [7.394, 1.879, 9.466], [2.876, 1.287, 7.36], [0.216, 5.372, 12.629], [8.455, 3.114, 7.427], [5.592, 3.574, 5.679], [0.882, 3.694, 14.748], [9.53, 8.482, 6.022], [0.432, 0.506, 7.351], [6.58, 5.996, 5.736], [1.726, 0.815, 5.074], [1.831, 7.829, 10.341], [4.114, 5.325, 6.67], [0.811, 6.047, 8.362], [7.326, 1.817, 5.398], [7.768, 7.628, 11.18], [3.026, 1.586, 11.371], [1.227, 4.156, 13.232], [3.623, 0.373, 10.522], [1.43, 6.865, 7.11], [7.938, 2.948, 10.524], [1.761, 5.754, 5.959], [9.118, 5.673, 12.935], [0.948, 4.105, 10.192], [8.563, 4.352, 5.127], [4.456, 7.707, 9.948], [5.712, 1.647, 7.511], [4.168, 9.72, 11.511], [5.797, 2.002, 5.94], [0.268, 10.338, 11.927], [2.737, 7.598, 7.741], [9.898, 2.016, 5.432], [8.27, 3.022, 22.113], [9.744, 10.021, 23.498], [3.193, 4.633, 16.408], [9.746, 3.021, 23.498], [1.906, 8.271, 22.394], [0.744, 9.126, 14.458], [0.54, 4.769, 23.865], [3.02, 6.521, 22.11], [9.55, 1.208, 14.976], [5.741, 6.523, 21.916], [8.599, 1.272, 23.926], [3.347, 4.771, 23.924], [8.268, 6.524, 22.114], [9.24, 9.548, 19.612], [7.76, 5.275, 15.305], [2.85, 8.197, 18.143], [0.539, 8.272, 23.868], [6.935, 6.519, 18.185], [5.74, 10.021, 21.917], [8.026, 8.388, 18.683], [10.091, 3.732, 17.686], [0.68, 6.33, 19.84], [0.493, 3.02, 21.91], [5.788, 1.271, 23.873], [3.022, 3.021, 22.109], [8.599, 8.273, 23.926], [4.494, 3.02, 23.5], [6.569, 9.857, 18.036], [7.157, 1.272, 22.402], [3.346, 1.272, 23.923], [4.78, 1.758, 19.05], [1.935, 3.129, 18.019], [7.158, 4.772, 22.4], [4.912, 4.407, 18.958], [3.865, 3.18, 17.734], [0.595, 10.142, 19.626], [0.49, 10.02, 21.911], [7.064, 4.876, 20.318], [0.491, 6.522, 21.911], [8.6, 4.774, 23.925], [1.145, 4.671, 16.599], [7.155, 8.273, 22.403], [1.909, 4.77, 22.394], [1.321, 6.362, 15.238], [0.65, 3.006, 19.633], [5.506, 10.313, 19.674], [9.394, 6.916, 19.048], [4.49, 10.021, 23.501], [1.535, 8.218, 20.169], [10.15, 1.372, 18.889], [1.829, 4.727, 20.284], [6.183, 3.006, 19.838], [1.908, 1.272, 22.394], [9.744, 6.522, 23.497], [6.556, 8.286, 20.177], [5.788, 4.771, 23.87], [3.886, 8.032, 16.407], [4.491, 6.52, 23.5], [5.743, 3.02, 21.916], [5.627, 6.331, 19.722], [6.128, 6.405, 15.147], [9.84, 4.624, 20.018], [3.346, 8.271, 23.922], [6.96, 1.193, 20.319], [0.539, 1.272, 23.865], [7.536, 3.238, 18.417], [9.18, 5.759, 16.62], [1.691, 1.291, 20.312], [8.562, 5.015, 18.549], [3.018, 10.022, 22.11], [8.268, 10.022, 22.113], [5.787, 8.271, 23.875], [10.419, 7.802, 16.099], [8.707, 1.702, 17.196], [3.765, 6.186, 14.806], [4.47, 2.071, 16.247], [5.689, 0.269, 14.785], [2.96, 0.874, 14.45], [7.467, 3.378, 15.74], [1.323, 6.38, 17.861], [7.467, 2.014, 13.724], [1.14, 7.948, 12.417], [2.755, 4.617, 12.992], [3.778, 9.693, 18.991], [8.117, 0.486, 12.107], [8.392, 4.371, 13.537], [0.857, 0.791, 14.039], [3.88, 6.911, 19.21], [8.477, 8.637, 16.667], [4.377, 3.338, 11.682], [1.06, 9.257, 17.77], [3.772, 7.451, 12.644], [6.057, 8.776, 15.944]]}, "structure_after_r2SCAN": {"cell_angstrom": [10.5, 10.5, 29.0], "elements": "O O O Si O Si Si Si Si O O O Si O O Si O O Si O Si O O Si O Si O Si O Si O O O O O Si O O Si O Si O O O O O O Si O O O O O O O Si O Si Si Si Si O Si O O O O O Si O O O O Hf O Hf Hf O O O O O O O O O Hf Hf O O O Hf O Hf O O O O Hf O Hf O O O Hf O Hf Hf O O O O Hf Hf Hf O Hf Hf O Hf O O O Hf Hf Hf O O O Hf O Hf O O O O O O O O Hf O O O Ce Pm Pm O O O O O Pm Pm O O O O Ce O O Pm O O Pm", "tags": "101001111001011111000011000010001111110101010010000100011110101101010100221221221222211121211122222122112111212212211112111122121221112121111222111111111111111111111", "positions_angstrom": [[3.005, 5.585, 9.619], [8.64, 5.703, 7.354], [2.667, 10.244, 9.301], [5.654, 4.928, 6.544], [6.681, 10.021, 8.654], [6.183, 1.019, 8.885], [4.655, 1.131, 14.684], [4.737, 8.061, 11.465], [1.687, 4.869, 9.022], [6.353, 4.644, 7.99], [8.553, 8.902, 7.236], [9.224, 6.65, 13.994], [1.719, 0.686, 8.335], [9.019, 8.458, 11.761], [8.43, 6.083, 11.512], [9.311, 10.035, 11.355], [4.92, 1.163, 9.889], [9.431, 2.444, 10.94], [2.967, 1.622, 5.766], [2.766, 3.223, 5.455], [8.082, 9.222, 8.733], [2.188, 3.916, 7.824], [7.77, 7.816, 9.532], [0.499, 2.624, 10.65], [8.873, 7.211, 5.207], [7.969, 4.474, 8.201], [9.904, 9.843, 5.195], [2.728, 4.519, 6.408], [5.176, 2.25, 13.584], [0.227, 0.651, 5.736], [0.451, 7.987, 6.576], [4.494, 1.259, 5.272], [6.831, 3.105, 11.642], [9.145, 10.018, 9.69], [8.26, 4.32, 9.737], [2.996, 7.251, 9.382], [1.053, 1.649, 9.503], [6.335, 7.79, 11.767], [8.563, 2.838, 5.813], [1.024, 2.747, 12.218], [8.208, 5.837, 5.783], [7.396, 1.858, 9.458], [2.876, 1.287, 7.36], [0.426, 5.348, 12.5], [8.455, 3.114, 7.427], [5.592, 3.574, 5.679], [1.068, 3.618, 14.607], [9.53, 8.482, 6.022], [0.432, 0.506, 7.351], [6.58, 5.996, 5.736], [1.726, 0.815, 5.074], [1.879, 7.831, 10.367], [4.114, 5.325, 6.67], [0.811, 6.047, 8.362], [7.326, 1.817, 5.398], [7.827, 7.538, 11.134], [3.039, 1.399, 11.469], [1.41, 4.108, 13.11], [3.65, 0.283, 10.51], [1.43, 6.865, 7.11], [7.948, 2.92, 10.513], [1.761, 5.754, 5.959], [9.299, 5.587, 12.784], [0.825, 4.106, 10.103], [8.563, 4.352, 5.127], [4.494, 7.593, 9.912], [5.712, 1.647, 7.511], [4.338, 9.637, 11.412], [5.797, 2.002, 5.94], [0.358, 10.209, 11.86], [2.737, 7.598, 7.741], [9.898, 2.016, 5.432], [8.503, 2.852, 21.886], [9.977, 9.851, 23.27], [3.457, 4.487, 16.168], [9.978, 2.851, 23.27], [2.139, 8.101, 22.167], [0.886, 9.065, 14.339], [0.773, 4.599, 23.638], [3.252, 6.351, 21.883], [9.705, 1.176, 14.766], [5.974, 6.353, 21.689], [8.832, 1.102, 23.699], [3.58, 4.601, 23.697], [8.501, 6.354, 21.887], [9.471, 9.401, 19.386], [7.954, 5.199, 15.14], [3.114, 8.071, 17.942], [0.772, 8.102, 23.641], [7.177, 6.356, 17.963], [5.972, 9.852, 21.689], [8.243, 8.238, 18.488], [10.331, 3.585, 17.449], [0.918, 6.176, 19.626], [0.726, 2.85, 21.682], [6.021, 1.101, 23.646], [3.255, 2.852, 21.882], [8.832, 8.104, 23.699], [4.726, 2.85, 23.273], [6.716, 9.618, 17.826], [7.39, 1.103, 22.174], [3.579, 1.102, 23.696], [4.994, 1.614, 18.862], [2.172, 3.012, 17.8], [7.391, 4.602, 22.173], [5.18, 4.266, 18.722], [4.103, 3.041, 17.538], [0.822, 9.986, 19.408], [0.723, 9.85, 21.684], [7.315, 4.714, 20.09], [0.724, 6.352, 21.684], [8.833, 4.604, 23.698], [1.421, 4.552, 16.423], [7.388, 8.103, 22.176], [2.142, 4.6, 22.167], [1.592, 6.317, 14.987], [0.893, 2.836, 19.424], [5.712, 10.163, 19.469], [9.648, 6.777, 18.808], [4.723, 9.851, 23.274], [1.779, 8.057, 19.933], [10.438, 1.198, 18.599], [2.069, 4.564, 20.044], [6.43, 2.834, 19.616], [2.14, 1.102, 22.166], [9.977, 6.352, 23.27], [6.806, 8.112, 19.978], [6.021, 4.601, 23.643], [4.152, 7.893, 16.209], [4.724, 6.35, 23.273], [5.976, 2.851, 21.688], [5.867, 6.163, 19.507], [6.313, 6.33, 14.941], [10.085, 4.473, 19.793], [3.579, 8.101, 23.695], [7.183, 1.016, 20.084], [0.772, 1.102, 23.638], [7.8, 3.07, 18.214], [9.42, 5.622, 16.417], [1.917, 1.136, 20.089], [8.791, 4.872, 18.353], [3.251, 9.852, 21.883], [8.501, 9.852, 21.886], [6.02, 8.101, 23.648], [10.643, 7.679, 16.001], [9.047, 1.732, 16.946], [3.986, 6.14, 14.698], [4.677, 1.84, 16.123], [5.898, 0.051, 14.645], [3.131, 0.651, 14.359], [7.659, 3.309, 15.569], [1.564, 6.249, 17.63], [7.576, 1.966, 13.614], [1.311, 7.755, 12.483], [2.958, 4.497, 12.87], [3.95, 9.584, 18.812], [8.232, 0.42, 12.112], [8.619, 4.259, 13.38], [1.015, 0.683, 13.837], [4.132, 6.77, 18.983], [8.668, 8.47, 16.459], [4.451, 3.086, 11.717], [1.276, 9.066, 17.531], [3.78, 7.405, 12.611], [6.314, 8.628, 15.777]]}, "notes_on_the_results": {"known_limit": "Where our DFT code holds a lanthanide's 4f shell in the core, it uses pslibrary's PAW files with an added f projector. That projector was set by agreement with VASP, so a repeat in VASP isn't wholly independent. "}, "run_times": ["melt and quench of 2 cells with the learned potential PET-MAD, 64 runs (165 atoms): 2,588 to 6,067 s each on 4 vCPUs (AMD EPYC, Intel Xeon).", "r²SCAN relaxation in our DFT code, 128 runs (165 atoms): 529 to 2,604 s each on 16 vCPUs (AMD EPYC, Intel Xeon).", "HSE06 single point in our DFT code, 4 runs (165 atoms): 817 to 1,322 s each on 16 vCPUs (AMD EPYC, Intel Xeon)."]}